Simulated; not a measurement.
{"formula": "Cu3TaTe4", "space_group": "P-43m", "property": "Seebeck coefficient against doping and temperature", "of": {"carriers": "holes"}, "method": {"name": "Boltzmann equation at a constant relaxation time, on r²SCAN's bands with spin–orbit coupling and without rVV10", "program": "The DFT code and BoltzTraP2 26.3.1", "known_error": "In our only tests with gaps over 1 eV in r²SCAN, on three oxides and TiCoSb, whose gaps reach 2.2 eV, it fell short of all 14 measured coefficients, typically by a third."}, "notes": ["BoltzTraP2 interpolated the bands from 97 k-points that symmetry leaves distinct, and misses further points near the edges by about 2 meV.", "Each mass is that of one parabolic band with as many holes and the same conductivity or Seebeck coefficient. Those are of the holes alone, and count the undoped crystal's own among them.", "While one sign of carrier conducts, the coefficient depends on how the relaxation time changes with energy, and not on its length. The second set of values has scattering in proportion to the density of states, which in doped crystals missed measurements by more, nearly always falling short, and sometimes had the wrong sign.", "Doping only moves the Fermi level in the static crystal's bands, which is crude at 10²¹ per cm³. Phonon drag and polarons are left out, and whether the crystal can be so doped or so heated isn't calculated.", "The remaining notes are on the crystal's structure and ground state.", "r²SCAN+rVV10 puts Cu's and Ag's filled d levels too high, so such a compound's gap is typically 0.6 to 1.1 eV too narrow, and can close."], "caution": "Some of these results are doubtful; see the notes after them.", "values": {"net_doping_per_cm3": [1e+18, 1e+19, 1e+20, 1e+21], "seebeck_coefficient_microvolt_per_K": {"300 K": [454, 261, 104, 47], "600 K": [563, 366, 188, 91], "900 K": [626, 448, 262, 129]}, "seebeck_coefficient_with_scattering_by_density_of_states_microvolt_per_K": {"300 K": [394, 203, 56, -26], "600 K": [488, 292, 113, -14], "900 K": [546, 355, 166, 14]}, "conductivity_over_relaxation_time_1e18_per_ohm_m_s": {"300 K": [0.057, 0.57, 5.1, 33], "600 K": [0.049, 0.49, 4.5, 29], "900 K": [0.04, 0.38, 3.6, 25]}, "undoped_seebeck_coefficient_microvolt_per_K": {"600 K": 398, "900 K": 258}, "undoped_seebeck_coefficient_with_scattering_by_density_of_states_microvolt_per_K": {"600 K": 867, "900 K": 561}, "undoped_conductivity_over_relaxation_time_1e18_per_ohm_m_s": {"600 K": 0.00012, "900 K": 0.0087}, "undoped_carriers_of_each_sign_per_cm3": {"600 K": 1600000000000000.0, "900 K": 1.5e+17}, "fermi_level_below_the_valence_band_top_eV": {"300 K": [-0.07, -0.01, 0.09, 0.31], "600 K": [-0.21, -0.08, 0.06, 0.28], "900 K": [-0.38, -0.2, -0.01, 0.23]}, "conductivity_mass_in_electron_masses": {"300 K": [0.49, 0.5, 0.55, 0.84], "600 K": [0.57, 0.58, 0.62, 0.96], "900 K": [0.73, 0.74, 0.78, 1.1]}, "seebeck_mass_in_electron_masses": {"300 K": [0.74, 0.74, 0.81, 1.6], "600 K": [0.85, 0.86, 0.93, 1.6], "900 K": [1.1, 1.1, 1.2, 1.7]}, "highest_power_factor_over_relaxation_time_1e10_W_per_m_K2_s": {"300 K": 7.3, "600 K": 24, "900 K": 41}, "doping_at_that_power_factor_per_cm3": {"300 K": 1e+21, "600 K": 1e+21, "900 K": 1e+21}, "seebeck_coefficient_at_that_power_factor_microvolt_per_K": {"300 K": 47, "600 K": 91, "900 K": 129}, "with_a_coefficient_of_at_least_100_microvolt_per_K": {"highest_power_factor_over_relaxation_time_1e10_W_per_m_K2_s": {"300 K": 5.5, "600 K": 22}, "doping_at_that_power_factor_per_cm3": {"300 K": 7e+19, "600 K": 7e+20}, "seebeck_coefficient_at_that_power_factor_microvolt_per_K": {"300 K": 120, "600 K": 100}}, "gap_of_these_bands_eV": 1.17}, "structure": {"cell": {"a": 5.902}, "sites": [["Cu", "3c", 0, 0.5, 0.5], ["Ta", "1b", 0.5, 0.5, 0.5], ["Te", "4e", 0.2408, 0.2408, 0.2408]], "relaxed_in": "r²SCAN+rVV10", "starting_structure": "a calculated one from the Materials Project"}, "ground_state": {"method": "r²SCAN+rVV10", "program": "dft", "energy_above_hull_meV_per_atom": 0, "magnetic_order": "none"}, "notes_on_the_results": {"notes": ["The undoped crystal's own electrons and holes change the coefficient by 10 μV/K or more up to 10¹⁸ per cm³ at 900 K, and the second set's often at heavier doping and lower temperature too. Those values hang on the gap, and on giving electrons and holes the same relaxation time. r²SCAN usually makes a gap too narrow. HSE06 gives these bands a gap of 1.58 eV.", "The bands have a gap of 1.17 eV, against a gap of 1.27 eV without spin–orbit coupling.", "Within 0.3 eV of their top, the valence bands have maxima at R (one valley, shared by 2 bands) and at R (one valley, 0.26 eV lower). Valleys with a barrier of under 15 meV between them count as one.", "The undoped values hang on the gap, and the coefficient above all on the assumption that electrons and holes have the same relaxation time. At 600 K they hold only for a perfect crystal, since a real one's defects can outnumber so few carriers. At 600 K the coefficient can be tens of μV/K off, since the sums count no state over 18 kT from the Fermi level. At 300 K the gap is too wide for the sums to give them.", "The highest power factor is sought among the dopings of 10¹⁷ to 10²¹ per cm³ that give the coefficient the carriers' own sign, and leave the Fermi level within 0.5 eV of the gap. At 300, 600 and 900 K it is still rising at one of those limits. At 300 and 600 K its coefficient is under 100 μV/K in size, so the carriers' own conduction of heat would leave a poor thermoelectric."]}, "run_times": {"this_property": ["r²SCAN single point, 2 runs (8 atoms): 4 s (54 k-points) and 7 s (256 k-points) on 4 vCPUs (AMD EPYC).", "r²SCAN single point with band energies, 2 runs (8 atoms, 54 k-points): 8 s (bands at 19 k-points) and 13 s (bands at 29 k-points) on 4 vCPUs (AMD EPYC).", "r²SCAN+SOC single point with band energies, 3 runs (8 atoms, 54 k-points): from 34 s (bands at 33 k-points) to 54 s (bands at 85 k-points) on 16 vCPUs, summing to 2.1 min.", "BoltzTraP2, band interpolation and Boltzmann transport (8 atoms, 16 bands, 97 irreducible k-points): 6 s on 4 vCPUs (Intel Xeon).", "BoltzTraP2, band interpolation and search for valleys (8 atoms, 16 bands, 97 irreducible k-points): 3 s on 4 vCPUs (Intel Xeon).", "Together these used 37 vCPU-minutes."]}}